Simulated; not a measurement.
{"formula": "LuCu6O8", "space_group": "Fm-3m", "property": "band gap", "method": {"name": "HSE06, without phonons or spin–orbit coupling", "program": "dft", "known_error": "In our tests HSE06 and r²SCAN disagreed on which magnets are half-metals, as on Co₂MnSi and Co₂FeSi, and we have no test of one spin's gap against measurement."}, "notes": ["HSE06 exaggerates a metal's splitting of the spins, and can make a half-metal of one that really has no such gap, or no moments.", "The calculation keeps the crystal's symmetry, so it could miss a gap that needs orbitals or charges to order, or atoms to pair.", "The remaining notes are on the crystal's structure and ground state.", "Without a U, r²SCAN can turn an insulating oxide or halide with moments into a metal.", "r²SCAN can give a metal moments that are too large, or that the real one lacks, and can choose the wrong order."], "caution": "The crystal's structure or ground state is in some doubt; see the notes after the results.", "values": {"band_gap_eV": 0.0, "gap_of_one_spin_eV": 2.55, "sizes_of_the_largest_moments_within_atomic_spheres_μB": {"Cu": 0.7, "O": 0.19}}, "structure": {"cell": {"a": 9.185}, "sites": [["Lu", "4a", 0, 0, 0], ["Cu", "24d", 0, 0.25, 0.25], ["O", "32f", 0.1432, 0.1432, 0.1432]], "relaxed_in": "r²SCAN", "starting_structure": "a calculated one, made by putting other elements into a structure from the Materials Project or the Crystallography Open Database and relaxing it with the learned potential PET-OMat"}, "ground_state": {"method": "r²SCAN", "program": "dft", "energy_above_hull_meV_per_atom": 44, "band_gap_eV": 0.0, "magnetic_order": "ferrimagnetic"}, "notes_on_the_results": {"notes": ["The bands touch, cross or nearly do, so any gap is under 0.05 eV.", "The band edges aren't followed once the gap has closed, so how far the bands overlap or have crossed is unknown.", "It is a half-metal in HSE06: the majority spin has a gap of 2.55 eV, with the Fermi level about 0.2 eV above the gap's lower edge.", "In r²SCAN it isn't a half-metal.", "The remaining notes are on the crystal's structure and ground state.", "In its magnetic order, a distortion strains the crystal by up to 0.4% and shifts atoms by up to 0.02 Å, which is averaged out in the structure that is given."]}, "run_times": {"this_property": ["HSE06 single point with band energies, 3 runs (15 atoms, 108 k-points, spin-polarised): from 1.8 min (bands at 7 k-points) to 2.4 min (bands at 15 k-points) on 16 vCPUs (AMD EPYC), summing to 6.0 min.", "PBEsol+U single point, 2 runs (15 atoms, 16 k-points, spin-polarised): 7 s each on 4 vCPUs (AMD EPYC).", "PBEsol+U search for the lowest filling of the orbitals (15 atoms, 16 k-points, spin-polarised, light settings): 9 s on 4 vCPUs (AMD EPYC).", "HSE06 single point with band energies (15 atoms, 108 k-points, bands at 7 k-points, spin-polarised): 5.7 min on 16 vCPUs (AMD EPYC).", "Together these used 3.1 vCPU-hours."]}}